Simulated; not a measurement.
{"fragment": "RuCl2(CO)", "formula": "RuCOCl2", "face": "Ru(0001)", "about": "Part of a network of reactions for the thermal atomic layer deposition of Ru on itself. The slab was cut from the crystal at rev-vdW-DF2's lattice (a = 2.711, c = 4.276 Å), and is 6.4 Å thick, with its lowest 50% of atoms held. In rev-vdW-DF2's tests of this slab with Cl, CO and an adatom, a finer k-mesh than the energies' moved an energy of adsorption by up to 0.01 eV (0.5%), a wider cell (where the site was the same) by 0.01 eV (0.6%), and more held layers by 0.07 eV (3.3%), where the percentages are of those energies' mean size.", "method": "Plane-wave PAW DFT. rev-vdW-DF2 made the structures and vibrations, from starts that learned potentials proposed, and r²SCAN+rVV10, optB88-vdW and RPBE are single points on those structures. optB88-vdW is close kin to rev-vdW-DF2, so their agreement shows little, and RPBE has no dispersion, so it binds large fragments too weakly. A star marks what is adsorbed. Each fragment is alone in its cell on a clean face, where a film that grows is crowded and rough. Energies are electronic, with no zero-point energy unless they say so. The slab is Ru64, with its lowest 32 atoms held, in a cell of 1.02 nm² by 22.5 Å, with a dipole correction. Its k-mesh is 2×2 shifted for structures and 3×3 shifted for energies, which are extrapolated from a Gaussian smearing of 0.2 eV. Each energy had a search for lower electronic states. rev-vdW-DF2's also tested for a magnet, and the other methods have spin only where it found one. Free molecules and solids were relaxed in rev-vdW-DF2 too, in cells and meshes of their own, and each method has one cutoff for them and the slab. Atoms count as bonded within 1.22 times the sum of their covalent radii plus 0.1 Å, and hollows of different stacking aren't told apart. Wavenumbers are with the slab held still, so by the reduced mass the stretch of a bond to one of its atoms is too low, by up to about half where that atom is much the lighter.", "search": "The learned potential PET-MAD relaxed 112 starts, which were made by docking it at random sites. It then tried 96 changes to the lowest. Another learned potential relaxed 144 more starts. DFT relaxed 5 of the proposed structures.", "known_errors": ["Against 9 binding energies of H, O and small molecules on Ru, Rh and Ir, derived from measurements, the mean absolute error was 0.33 eV (29% of the mean size) in rev-vdW-DF2, 0.49 (43%) in r²SCAN+rVV10, 0.33 (29%) in optB88-vdW and 0.29 (25%) in RPBE. In rev-vdW-DF2, all of them were too strong. RPBE's error is mostly that of NH₃ and two alkanes, which it binds too weakly or not at all. In rev-vdW-DF2, 7 differences between them of over 0.2 eV (0.61 on average) were 25% off, and 100% had the right sign. So rev-vdW-DF2 missed our pass mark (0.2 eV and 25%, with differences under 50% off and 85% right in sign). Trends between faces are barely tested. No measured case had a halogen, a precursor or a large ligand, or was on Mo or a compound.", "In all 26 whole reactions that were checked against tabulated enthalpies (of metal halides, carbonyls and RuO₄), all four methods put the way from the gaseous precursor to the film too far uphill, by a mean 1.6 to 1.9 eV a molecule (47% to 57% of the mean size). Their spread doesn't show this error, and how it's shared among the steps is unknown.", "A random 75 early fragments were searched again, about three times as hard and from another seed. In rev-vdW-DF2 that found a state over 0.1 eV lower (3% of a mean formation energy) in 6 of them, by at most 0.8 eV. The larger ones among them had had about 50 to 65 starts on PET-MAD, where later ones have 112."], "first_starts_that_became_something_else_on_PET-MAD": {"RuCl(CO)* + Cl*": 42}, "formation_energy_eV": {"reaction": "Ru(solid) + CH4(g) + H2O(g) + 2 HCl(g) → RuCl2(CO)* + 4 H2(g)", "rev-vdW-DF2": -0.58, "r²SCAN+rVV10": -0.71, "optB88-vdW": -0.71, "RPBE": 0.87, "range": "1.58 eV, 220% of their mean size (0.13 eV without RPBE)", "signs": "differ, but only by RPBE's"}, "in_rev-vdW-DF2": {"bonded": "Ru to 3 Ru; C to 3 Ru; O to 1 Ru; Cl to 1 Ru (×2)", "bonds_to_the_slab_Å": {"Ru1–Ru(s)": [2.49, 2.77, 2.77], "C2–Ru(s)": [2.21, 2.21, 2.34], "O3–Ru(s)": [2.25], "Cl4–Ru(s)": [2.46], "Cl5–Ru(s)": [2.46]}, "own_bonds_Å": {"Ru1–C2": 1.93, "C2–O3": 1.25, "Ru1–Cl4": 2.35, "Ru1–Cl5": 2.35}, "bader_charge_e": -1.0, "bader_charges_e": {"Ru1": 0.53, "C2": 0.42, "O3": -1.06, "Cl4": -0.44, "Cl5": -0.44}, "work_function_eV": {"clean": 5.3, "with_it": 5.25}, "d_band_centre_of_the_bonded_atoms_when_clean_eV": -1.46, "largest_move_of_a_slab_atom_Å": 0.07, "wavenumbers_cm-1": "54 61 75 98 111 174 179 194 235 235 251 281 361 488 1423", "poses_and_their_eV_above_it_on_the_structures_mesh": [["Ru to 3 Ru; C to 3 Ru; O to 1 Ru; Cl to 1 Ru (×2)", 0.0], ["Ru to 3 Ru; C to 1 Ru; Cl to 2 Ru; Cl to 1 Ru", 0.09], ["Ru to 3 Ru; C to 1 Ru; Cl to 1 Ru (×2)", 0.12]], "structure_Å": "Ru1 0.00 0.00 2.16; C2 1.61 -0.93 1.64; O3 2.57 -1.48 2.21; Cl4 -1.74 -1.55 2.41; Cl5 0.48 2.28 2.41; Ru(s) 1.68 0.58 0.03; Ru(s) 0.34 -1.74 0.03; Ru(s) -1.02 0.59 -0.03; Ru(s) 3.09 -1.78 0.04; Ru(s) -2.38 -1.76 0.05; Ru(s) 0.34 2.95 0.05"}, "doubts": ["Some of these results are doubtful; see the notes after them."], "notes_on_the_results": {"doubts": ["In DFT 1 of its 5 starts didn't stay whole, and the lowest of those became RuCl(CO)* + Cl*, so this minimum may be a high and short-lived one, whose energy is no guide to how strongly the face binds it."]}, "run_times": ["a search for a fragment's poses with the learned potential PET-MAD (69 atoms): 765 s on 16 vCPUs (AMD EPYC).", "relaxations with a learned potential, and not DFT (69 atoms): 8 s on one shared H100.", "rev-vdW-DF2 relaxation of a slab, 6 runs (64 to 69 atoms): 29 to 259 s each on 16 vCPUs (AMD EPYC).", "rev-vdW-DF2 single point on a slab, with a search for lower electronic states, 4 runs (64 to 69 atoms): 16 to 373 s each on 16 vCPUs (AMD EPYC).", "r²SCAN+rVV10 single point on a slab, with a search for lower electronic states, 2 runs (64 to 69 atoms): 130 to 209 s each on 16 vCPUs (AMD EPYC).", "optB88-vdW single point on a slab, with a search for lower electronic states, 2 runs (64 to 69 atoms): 32 to 105 s each on 16 vCPUs (AMD EPYC).", "RPBE single point on a slab, with a search for lower electronic states, 2 runs (64 to 69 atoms): 24 to 53 s each on 16 vCPUs (AMD EPYC).", "rev-vdW-DF2 force constants of an adsorbate by finite differences in the DFT code (69 atoms): 503 s on 16 vCPUs (AMD EPYC)."]}